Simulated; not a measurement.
{"step": "COOH* → CO* + OH*", "face": "θ-CuAl₂(101)", "about": "Part of a network of reactions for the thermal atomic layer deposition of CuAl2 on itself. The slab was cut from the crystal at rev-vdW-DF2's lattice (a = 6.044, c = 4.870 Å), and is 6.3 Å thick, with its lowest 42% of atoms held and Al and Cu outermost. In rev-vdW-DF2 its surface energy is 20% above that of the lowest face that was tried, (001), at chemical potentials midway between those of the film's equilibria with its two neighbouring solids. In rev-vdW-DF2's tests of this slab with Cl, CO and an adatom, a finer k-mesh than the energies' moved an energy of adsorption by up to 0.03 eV (2.5%), a wider cell (where the site was the same) by 0.01 eV (1.1%), and more held layers by 0.11 eV (10.4%), where the percentages are of those energies' mean size. By rev-vdW-DF2's static energies this ending would take up more Al even at the film's Al-poor limit, so a lone fragment here binds to a face that would probably be partly covered. The film is taken to be this form of the crystal, though it may grow in another, or be amorphous.", "method": "Plane-wave PAW DFT in our DFT code. rev-vdW-DF2 made the structures and vibrations, from starts that learned potentials proposed, and r²SCAN+rVV10, optB88-vdW and RPBE are single points on those structures. optB88-vdW is close kin to rev-vdW-DF2, so their agreement shows little, and RPBE has no dispersion, so it binds large fragments too weakly. A star marks what is adsorbed. Each fragment is alone in its cell on a clean face, where a film that grows is crowded and rough. Energies are electronic, with no zero-point energy unless they say so. The slab is Al48Cu24, with its lowest 30 atoms held, in a cell of 1.41 nm² by 22.5 Å, with a dipole correction. Its k-mesh is 2×2 shifted for structures and 3×3 shifted for energies, which are extrapolated from a Gaussian smearing of 0.2 eV. Each energy had a search for lower electronic states. rev-vdW-DF2's also tested for a magnet, and the other methods have spin only where it found one. Wavenumbers are with the slab held still, so by the reduced mass the stretch of a bond to one of its atoms is too low, by up to about half where that atom is much the lighter. Reactants and products are each at their lowest found, and apart, from runs that aren't among those timed here. Atoms count as bonded within 1.22 times the sum of their covalent radii plus 0.1 Å, and hollows of different stacking aren't told apart.", "search": "The learned potential PET-MAD began 18 scans and 40 guesses with the bonds half made, and refined the lowest, which it also tried at 24 other places. Another learned potential climbed from 32 copies of the lowest tops. DFT tried 4 of the lowest paths, and a lower one may exist. Moves between sites and conformers are taken to be faster than the step. One calculator jumped between all these structures, which is the likely cause of any warning on its trajectory's energy.", "known_errors": ["Against 15 barriers of small molecules on Ru, Rh, Ir and NiAl, derived from measurements (three are those of functionals that match molecular beams, one of them RPBE), the mean absolute error was 0.41 eV (46% of the mean size) in rev-vdW-DF2, 0.50 (55%) in r²SCAN+rVV10, 0.35 (39%) in optB88-vdW and 0.16 (18%) in RPBE. On average rev-vdW-DF2 put the 7 from the gas 0.56 eV (77%) too low, the 5 splittings on the surface 0.29 eV (31%) too low and the 3 recombinations 0.28 eV (22%) too high. In rev-vdW-DF2, 29 differences between them of over 0.2 eV (0.87 on average) were 58% off, and 86% had the right sign. So rev-vdW-DF2 missed our pass mark (0.2 eV and 25%, with differences under 50% off and 85% right in sign). RPBE met it. Trends between faces are barely tested. No measured case had a halogen, a precursor or a large ligand, or was on Mo or a silicide.", "A random 162 steps were searched again on PET-MAD alone, about three times as hard and from another seed. In rev-vdW-DF2 its top was over 0.1 eV lower (about 14% of a typical barrier) in 24, and that much higher in 11. Only 10 of the lower ones were converged saddles that lead to the products, and those were at most 0.5 eV lower.", "As a test of the program alone, VASP made r²SCAN+rVV10 single points on the same structures for 1099 steps of smaller fragments without spin. Its barriers differed from our DFT code's by a mean 0.004 eV (0.6% of their mean size), and by at most 0.03."], "outcome": "The top is a saddle that was converged on DFT's forces, with a negative curvature along its mode. DFT relaxations from its two sides gave the structures before and after it. Those could stop at 0.05 eV/Å, so either may be a shelf and no true minimum. The saddle's mode hardly changes the reacting C–O distance, so it's mainly another motion, such as a turn, a slide or an approach to the slab.", "top_above_the_reactants_eV": {"rev-vdW-DF2": 0.69, "r²SCAN+rVV10": 0.84, "optB88-vdW": 0.64, "RPBE": 0.6, "range": "0.24 eV, 35% of their mean size (0.20 eV without RPBE)"}, "reaction_energy_eV": {"rev-vdW-DF2": -0.45, "r²SCAN+rVV10": -0.41, "optB88-vdW": -0.52, "RPBE": -0.22, "range": "0.30 eV, 75% of their mean size (0.11 eV without RPBE)", "signs": "agree"}, "rates": {"about": "By transition-state theory, at kT/h over the highest in free energy of the top and the two sides, with no tunnelling, diffusion or count of equivalent paths. Where two fragments meet, a constant is per site, and is to be multiplied by both coverages. The adsorbate's atoms vibrate harmonically on a rigid slab, with imaginary modes and those under 50 cm⁻¹ raised to that, which understates the entropy of what is loosely bound.", "°C": [200, 300, 400], "forward": {"rev-vdW-DF2_zero_point_change_to_the_top_eV": -0.05, "rev-vdW-DF2_prefactor_over_the_top_at_300_°C_per_s": "1.5e+13", "log10_rate_constant_per_s": {"rev-vdW-DF2": [6.3, 7.6, 8.4], "r²SCAN+rVV10": [4.7, 6.2, 7.3], "optB88-vdW": [6.8, 8.0, 8.8], "RPBE": [7.2, 8.3, 9.1], "range": [2.5, 2.1, 1.8], "range_without_RPBE": [2.1, 1.8, 1.5]}}, "backward": {"rev-vdW-DF2_zero_point_change_to_the_top_eV": 0.07, "rev-vdW-DF2_prefactor_over_the_top_at_300_°C_per_s": "1.3e+13", "log10_rate_constant_per_s": {"rev-vdW-DF2": [0.3, 2.6, 4.1], "r²SCAN+rVV10": [-0.9, 1.5, 3.2], "optB88-vdW": [0.0, 2.3, 3.9], "RPBE": [3.7, 5.3, 6.4], "range": [4.6, 3.8, 3.2], "range_without_RPBE": [1.2, 1.1, 0.9]}}}, "in_rev-vdW-DF2": {"apart": {"COOH*": "O to 1 Al; C to 1 Cu", "CO*": "C to 3 Al and 1 Cu; O to 1 Al", "OH*": "O to 1 Al and 1 Cu"}, "along_the_path": {"before": {"eV_against_the_top_on_the_structures_mesh": -0.03, "parting_C2–O3_Å": 1.38, "bonded": "C to 1 Al"}, "top": {"eV_against_the_top_on_the_structures_mesh": 0.0, "parting_C2–O3_Å": 1.41, "bonded": "C to 1 Al"}, "after": {"eV_against_the_top_on_the_structures_mesh": -1.12, "parting_C2–O3_Å": 2.82, "bonded": "C to 1 Al and 1 Cu; O to 2 Al"}}, "at_the_top": {"bonds_to_the_slab_Å": {"C2–Al(s)": [2.06]}, "own_bonds_Å": {"O1–C2": 1.21, "C2–O3": 1.41, "O3–H4": 0.99}, "bader_charge_e": -0.8, "bader_charges_e": {"O1": -1.13, "C2": 0.88, "O3": -1.1, "H4": 0.56}, "work_function_eV": {"clean": 4.6, "with_it": 4.69}, "largest_move_of_a_slab_atom_Å": 0.16, "wavenumbers_cm-1": "32i 35 74 199 229 365 593 606 866 1179 1693 3480", "structure_Å": "O1 0.00 0.00 2.71; C2 0.53 0.42 1.71; O3 1.90 0.74 1.72; H4 2.25 0.56 2.63; Al(s) -0.33 0.91 -0.09"}}, "run_times": ["a search for a fragment's poses with the learned potential PET-MAD (76 atoms): 415 s on 16 vCPUs (Intel Xeon).", "a search for a step's saddles with the learned potential PET-MAD (76 atoms): 1,645 s on 16 vCPUs (Intel Xeon).", "rev-vdW-DF2 search for a saddle and its ends in our DFT code, with the learned potential PET-MAD choosing the steps, 2 runs (76 atoms): 465 to 983 s each on 16 vCPUs (AMD EPYC, Intel Xeon).", "rev-vdW-DF2 relaxation of a slab in our DFT code (72 atoms): 53 s on 16 vCPUs (Intel Xeon).", "rev-vdW-DF2 single point on a slab in our DFT code, with a search for lower electronic states, 3 runs (72 to 76 atoms): 18 to 459 s each on 16 vCPUs (AMD EPYC, Intel Xeon).", "r²SCAN+rVV10 single point on a slab in our DFT code, with a search for lower electronic states, 2 runs (72 to 76 atoms): 152 to 444 s each on 16 vCPUs (Intel Xeon).", "optB88-vdW single point on a slab in our DFT code, with a search for lower electronic states, 2 runs (72 to 76 atoms): 28 to 60 s each on 16 vCPUs (AMD EPYC, Intel Xeon).", "RPBE single point on a slab in our DFT code, with a search for lower electronic states, 2 runs (72 to 76 atoms): 21 to 28 s each on 16 vCPUs (AMD EPYC).", "searches for saddles and their ends with a learned potential, and not DFT (76 atoms): 38 s on one shared H100.", "rev-vdW-DF2 force constants of an adsorbate by finite differences in our DFT code (76 atoms): 737 s on 16 vCPUs (Intel Xeon)."]}